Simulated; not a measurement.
{"formula": "AgCuHfSe3", "space_group": "Cmcm", "property": "spin–orbit splittings at the band edges", "method": {"name": "r²SCAN with spin–orbit coupling", "program": "dft", "known_error": "In our tests on 11 semiconductors with no atom heavier than tellurium, r²SCAN's split-off energies were typically 5% under the measured ones (in Carrier and Wei, arXiv:cond-mat/0403409), while its gaps are usually too narrow, and its spin splittings have had only one test against measurement (Sakano et al., arXiv:1205.3005)."}, "notes": ["The bands, and so the gap, were made self-consistent with spin–orbit coupling, with no atom moved.", "The crystal has an inversion, which with time reversal keeps every level twofold, so no band's spins are split.", "Coordinates of k are in the reciprocal axes of the conventional cell.", "The remaining notes are on the crystal's structure and ground state.", "r²SCAN puts Cu's and Ag's filled d levels too high, so such a compound's gap is typically 0.6 to 1.1 eV too narrow, and can close."], "structure": {"cell": {"a": 3.771, "b": 12.986, "c": 10.145}, "sites": [["Ag", "4c", 0, 0.2295, 0.25], ["Cu", "4c", 0, 0.5352, 0.25], ["Hf", "4a", 0, 0, 0], ["Se", "4c", 0, 0.9133, 0.25], ["Se", "8f", 0, 0.3608, 0.555]], "relaxed_in": "r²SCAN", "starting_structure": "a calculated one from the Open Quantum Materials Database"}, "values": {"r²SCAN_gap_without_the_coupling_eV": 0.54, "r²SCAN_gap_with_the_coupling_eV": 0.52, "valence_top_at": "near k = (0, 0.69, 0)", "conduction_bottom_at": "Γ", "valence_spin_splitting_meV": 0, "valence_spin_splitting_coefficient_α_eV_Å": 0, "conduction_spin_splitting_meV": 0, "conduction_spin_splitting_coefficient_α_eV_Å": 0}, "ground_state": {"method": "r²SCAN", "program": "dft", "energy_above_hull_meV_per_atom": 60, "magnetic_order": "none"}, "notes_on_the_results": {"notes": ["Without the coupling, neither edge is a threefold level that lies clear of the other bands, so no split-off energy is given."]}, "run_times": {"this_property": ["r²SCAN+SOC single point with band energies (12 atoms, 80 k-points, with a search for the band edges over many further k-points): 29 s on 16 vCPUs (AMD EPYC)."]}}